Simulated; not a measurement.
{"formula": "Ca2NbO3N", "space_group": "Cmc2_1", "property": "Seebeck coefficient against doping and temperature", "of": {"carriers": "holes"}, "method": {"name": "Boltzmann equation at a constant relaxation time, on r²SCAN's bands with spin–orbit coupling", "program": "The DFT code and BoltzTraP2 26.3.1", "known_error": "In our only tests with gaps over 1 eV in r²SCAN, on three oxides and TiCoSb, whose gaps reach 2.2 eV, it fell short of all 14 measured coefficients, typically by a third."}, "notes": ["BoltzTraP2 interpolated the bands from 248 k-points that symmetry leaves distinct, and misses further points near the edges by about 1 meV.", "Each mass is that of one parabolic band with as many holes and the same conductivity or Seebeck coefficient.", "The values without an axis are for grains of all orientations side by side.", "While one sign of carrier conducts, the coefficient depends on how the relaxation time changes with energy, and not on its length. The second set of values has scattering in proportion to the density of states, which in doped crystals missed measurements by more, nearly always falling short, and sometimes had the wrong sign.", "Doping only moves the Fermi level in the static crystal's bands, which is crude at 10²¹ per cm³. Phonon drag and polarons are left out, and whether the crystal can be so doped or so heated isn't calculated.", "The remaining notes are on the crystal's structure and ground state.", "In a wide-gap oxide of Ti, V, Nb, Ta, Mo or W, the gap in r²SCAN is typically 0 to 15% below the measured edge of absorption, by our tests."], "caution": "Some of these results are doubtful; see the notes after them.", "values": {"net_doping_per_cm3": [1e+18, 1e+19, 1e+20, 1e+21], "seebeck_coefficient_microvolt_per_K": {"300 K": [780, 581, 385, 204], "600 K": [859, 661, 463, 266], "900 K": [880, 681, 483, 283]}, "seebeck_coefficient_with_scattering_by_density_of_states_microvolt_per_K": {"300 K": [689, 492, 298, 141], "600 K": [837, 639, 442, 257], "900 K": [880, 681, 483, 287]}, "seebeck_coefficient_by_axis_microvolt_per_K": {"a": {"300 K": [721, 523, 326, 140], "600 K": [790, 592, 393, 196], "900 K": [826, 627, 429, 231]}, "b": {"300 K": [794, 596, 399, 206], "600 K": [852, 654, 455, 256], "900 K": [874, 676, 478, 278]}, "c": {"300 K": [782, 584, 388, 213], "600 K": [870, 672, 474, 277], "900 K": [886, 688, 489, 289]}}, "conductivity_over_relaxation_time_1e18_per_ohm_m_s": {"300 K": [0.0051, 0.051, 0.51, 4.8], "600 K": [0.0043, 0.043, 0.43, 4.2], "900 K": [0.0038, 0.038, 0.38, 3.7]}, "conductivity_over_relaxation_time_by_axis_1e18_per_ohm_m_s": {"a": {"300 K": [0.0016, 0.016, 0.16, 1.2], "600 K": [0.0008, 0.008, 0.079, 0.69], "900 K": [0.00053, 0.0053, 0.052, 0.48]}, "b": {"300 K": [0.0049, 0.049, 0.49, 4.9], "600 K": [0.0041, 0.041, 0.41, 4.0], "900 K": [0.0035, 0.035, 0.35, 3.4]}, "c": {"300 K": [0.0089, 0.089, 0.88, 8.1], "600 K": [0.0079, 0.079, 0.79, 7.8], "900 K": [0.0073, 0.073, 0.73, 7.3]}}, "fermi_level_below_the_valence_band_top_eV": {"300 K": [-0.16, -0.1, -0.04, 0.03], "600 K": [-0.39, -0.27, -0.15, -0.03], "900 K": [-0.64, -0.46, -0.28, -0.09]}, "conductivity_mass_in_electron_masses": {"300 K": [5.5, 5.5, 5.5, 5.9], "600 K": [6.6, 6.6, 6.6, 6.8], "900 K": [7.4, 7.4, 7.4, 7.5]}, "seebeck_mass_in_electron_masses": {"300 K": [9.2, 9.2, 9.3, 10], "600 K": [8.5, 8.5, 8.5, 8.3], "900 K": [6.6, 6.6, 6.6, 6.4]}, "highest_power_factor_over_relaxation_time_1e10_W_per_m_K2_s": {"300 K": 20, "600 K": 30, "900 K": 30}, "doping_at_that_power_factor_per_cm3": {"300 K": 1e+21, "600 K": 1e+21, "900 K": 1e+21}, "seebeck_coefficient_at_that_power_factor_microvolt_per_K": {"300 K": 204, "600 K": 266, "900 K": 283}, "gap_of_these_bands_eV": 3.49}, "structure": {"cell": {"a": 11.104, "b": 6.1, "c": 5.836}, "sites": [["Ca", "8b", 0.148, 0.155, 0], ["Nb", "4a", 0, 0.3088, 0.4592], ["O", "4a", 0, 0.08, 0.7026], ["O", "8b", 0.1695, 0.2167, 0.398], ["N", "4a", 0, 0.4299, 0.1207]], "relaxed_in": "r²SCAN", "starting_structure": "a guess, made by putting other elements into another crystal's structure, and relaxing or resizing it with learned potentials"}, "ground_state": {"method": "r²SCAN", "program": "dft", "energy_above_hull_meV_per_atom": 2, "magnetic_order": "none"}, "notes_on_the_results": {"notes": ["The holes are so heavy that they may hop rather than move in bands, which the calculation assumes.", "The bands have a gap of 3.49 eV, against a gap of 3.54 eV without spin–orbit coupling.", "Within 0.3 eV of their top, the valence bands have maxima at the zone-boundary point k = (1, 0, 0) (one valley), at a point near k = (0.5, 0, 0) (2 valleys, in one spin–orbit branch, 0.07 eV lower) and at the zone-boundary point k = (0.5, 0.5, 0.5) (2 valleys, 0.14 eV lower). Here k is in the reciprocal axes of the conventional cell. Valleys with a barrier of under 15 meV between them count as one. Where the coupling parts the spins, a valley that is named for a point may lie beside it.", "The highest power factor is sought among the dopings of 10¹⁷ to 10²¹ per cm³ that give the coefficient the carriers' own sign, and leave the Fermi level within 0.5 eV of the gap. At 300, 600 and 900 K it is still rising at one of those limits."]}, "run_times": {"this_property": ["r²SCAN+SOC single point with band energies, 3 runs (14 atoms, 48 k-points): from 12 s (bands at 42 k-points) to 61 s (bands at 124 k-points) on 16 vCPUs, summing to 1.9 min.", "BoltzTraP2, band interpolation and Boltzmann transport (14 atoms, 26 bands, 248 irreducible k-points): 8 s on 4 vCPUs (AMD EPYC).", "BoltzTraP2, band interpolation and search for valleys (14 atoms, 26 bands, 248 irreducible k-points): 4 s on 4 vCPUs (AMD EPYC).", "Together these used 30 vCPU-minutes."]}}